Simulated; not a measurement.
{"formula": "MnV3Sb2(PO4)6", "space_group": "P1", "property": "Mössbauer parameters", "of": {"nucleus": "121Sb"}, "method": {"name": "r²SCAN", "program": "dft", "known_error": "In our tests its isomer shifts missed 16 measured ones by 0.5 mm/s on average, and its quadrupole couplings missed 83 measured ones of various elements, three of them Sb's, by 10% in the median."}, "notes": ["The parameters are for atoms at rest. Velocities are for the γ ray of 37.13 keV. They are calculated without the U, on the structure and in the magnetic order that r²SCAN+U gave. The coupling is eQVzz, for the ground level's tabulated quadrupole moment Q of −543 mb (Stone, IAEA, INDC(NDS)-0833, 2021). A site's number counts its element's sites in the structure's order.", "The hyperfine field rests on the calculated magnetic order, leaves out its orbital and dipolar parts, and isn't given as a value. At Sb in Pd₂MnSb it was 15% too large (Phys. Rev. C 13, OSTI 7362589).", "The isomer shift is against InSb, from the density at the nucleus by a straight line that is fitted to the measured shifts of 16 sites. In our tests that line put InSb itself at +0.47 mm/s, and not at zero. How well it ranks similar crystals hasn't been tested.", "Spin–orbit coupling is left out, which can move the gradients at and beside Sb. In our tests it moved some heavy elements' by next to nothing, and Bi's in Bi₂Se₃ by over half.", "The gradients are those of the magnetic state, whose order, uneven filling of the orbitals or slight distortion can give a site a gradient or an asymmetry that the structure's symmetry forbids.", "The remaining notes are on the crystal's structure and ground state.", "In our tests on oxides, the gap in r²SCAN with a U missed measured ones by 0.5 eV on average, and was about as often too wide as too narrow.", "r²SCAN+U can choose the wrong magnetic order, or give one to a crystal that really has none.", "With a U, an order of the d orbitals can distort a crystal far more than it really does."], "caution": "The crystal's structure or ground state is in some doubt; see the notes after the results.", "structure": {"cell": {"a": 8.521, "b": 8.526, "c": 8.989, "alpha": 90.22, "beta": 118.18, "gamma": 119.86}, "sites": [["Mn", "1a", 0, 0, 0], ["V", "1a", 0.3851, 0.1956, 0.5792], ["V", "1a", 0.3881, 0.6962, 0.0834], ["V", "1a", 0.993, 0.4982, 0.4897], ["Sb", "1a", 0.7212, 0.8593, 0.5813], ["Sb", "1a", 0.7321, 0.3674, 0.0944], ["P", "1a", 0.1733, 0.7951, 0.2659], ["P", "1a", 0.1836, 0.8846, 0.7711], ["P", "1a", 0.4688, 0.5899, 0.7691], ["P", "1a", 0.4737, 0.3834, 0.2668], ["P", "1a", 0.8833, 0.2991, 0.7653], ["P", "1a", 0.8886, 0.0948, 0.2712], ["O", "1a", 0.0412, 0.592, 0.2923], ["O", "1a", 0.0668, 0.7227, 0.6002], ["O", "1a", 0.0766, 0.4596, 0.932], ["O", "1a", 0.0987, 0.1544, 0.441], ["O", "1a", 0.2554, 0.5363, 0.5974], ["O", "1a", 0.2809, 0.9494, 0.4314], ["O", "1a", 0.3129, 0.855, 0.939], ["O", "1a", 0.3142, 0.2115, 0.1024], ["O", "1a", 0.3174, 0.0734, 0.7539], ["O", "1a", 0.3446, 0.7956, 0.2519], ["O", "1a", 0.4583, 0.5531, 0.2447], ["O", "1a", 0.4754, 0.6307, 0.9356], ["O", "1a", 0.491, 0.3499, 0.4367], ["O", "1a", 0.5053, 0.4364, 0.7544], ["O", "1a", 0.6447, 0.7795, 0.7654], ["O", "1a", 0.6735, 0.2413, 0.7442], ["O", "1a", 0.7021, 0.4526, 0.2903], ["O", "1a", 0.7048, 0.9121, 0.2582], ["O", "1a", 0.8443, 0.2557, 0.2921], ["O", "1a", 0.8757, 0.3437, 0.5948], ["O", "1a", 0.891, 0.1013, 0.1042], ["O", "1a", 0.8962, 0.1205, 0.7614], ["O", "1a", 0.9872, 0.8673, 0.7659], ["O", "1a", 0.9956, 0.7833, 0.0969]], "relaxed_in": "r²SCAN+U (U = 1.7 eV on Mn and 1 eV on V)", "starting_structure": "a calculated one from the Materials Project"}, "values": {"sites": {"Sb1": {"isomer_shift_mm_per_s": -7.27, "quadrupole_coupling_mm_per_s": 11.78, "Vzz_1e21_V_per_m2": -26.9, "asymmetry": 0.02, "Vzz_axis": "at 47° to its shortest bond (to O)", "contact_hyperfine_field_T": null}, "Sb2": {"isomer_shift_mm_per_s": -7.54, "quadrupole_coupling_mm_per_s": 14.98, "Vzz_1e21_V_per_m2": -34.2, "asymmetry": 0.03, "Vzz_axis": "at 44° to its shortest bond (to O)", "contact_hyperfine_field_T": null}}, "mean_isomer_shift_mm_per_s": -7.41}, "ground_state": {"method": "r²SCAN+U", "program": "dft", "energy_above_hull_meV_per_atom": 63, "magnetic_order": "ferromagnetic"}, "notes_on_the_results": {"notes": ["At Sb1 the calculation gives a contact hyperfine field of +0.5 T, counted as positive along the crystal's net spin moment.", "At Sb2 the calculation gives a contact hyperfine field of zero.", "By Löwdin's projections, Sb1's valence shell holds 1.83 s and 1.57 p electrons, of which the p orbital along the axis of Vzz holds 0.67 electrons, and the two across it 0.45 each on average; Sb2's valence shell holds 1.83 s and 1.54 p electrons, of which the p orbital along the axis of Vzz holds 0.68 electrons, and the two across it 0.43 each on average. These counts move charge from anions to cations, so they compare only between sites with like neighbours, and to about 0.03 electron. In our tests such counts followed large changes of a gradient, but not always those of about 10%. In a few test crystals an s electron was worth about −19 mm/s of shift, and a p electron +1.", "The remaining notes are on the crystal's structure and ground state.", "The crystal's relaxation began in space group R3 with 36 atoms in the primitive cell, and didn't keep that symmetry.", "The electrons with a U may settle in several states, and this is the lowest that a search found in this cell."]}, "run_times": {"this_property": ["r²SCAN single point, 3 runs (36 atoms, spin-polarised): from 2.4 min (3×3×3 k-mesh) to 9.4 min (100 k-points) on 16 vCPUs (AMD EPYC), summing to 19 min.", "r²SCAN single point with electric field gradients (36 atoms, 100 k-points, spin-polarised): 7.8 min on 16 vCPUs (AMD EPYC).", "Together these used 7.2 vCPU-hours."]}}